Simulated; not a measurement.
{"material": "TiN(001) on SrF₂(110) (fluorite structure)", "family": "metal films on oxides and halides", "design": {"metal": "TiN(001)", "substrate": "SrF2(110)"}, "interface": "TiN(001) on SrF₂(110) (fluorite structure)", "metal_structure": "rock salt", "model": "A clean film on a clean face, at 0 K. It is strained to a common cell with at least six of its atoms to a layer, and never to a smaller one or a multiple of that, even where the two lattices match, so it usually meets the face at many different sites. The work of adhesion is the work to part them, or twice the metal's surface energy if that is less. The contact angle follows from it by the Young–Dupré equation.", "method": "r²SCAN+rVV10 with PAW at 450 eV, in the DFT code. The learned potential PET-MAD searched for the face's reconstruction and the film's placing, and DFT relaxed the lowest that it found, with the ceramic's lower half held and the film's outer layers rigid. There is no dipole correction. Each material's crystal and surface energy, and an insulator's band edges, were calculated once beforehand, and aren't among this design's timed runs.", "check_against_measurements": {"summary": "The work of adhesion was compared with published wetting, mostly read at second hand (Harding 1970, Ogino 1973, Li 1992, Gladkikh 2015, and others). Nearly all is of liquid drops, whose works were divided by 0.78, the median ratio of the liquids' measured tensions to the calculated surface energies. On 46 pairs, changes were 0.73 J/m² off, against 0.84 for predicting none, but changes of substrate alone were no better than predicting none, and Fe, Co and Ni on silica came out about 1 J/m² too low. So the least change is supported only for a change of metal. A single contact angle, fitted to all pairs, does better, at 0.60. Pairs that reacted in the laboratory were left out, though some are allowed here, such as Ti on MgO. The angle was not scored, and the height and the barrier are unchecked. Three pairs that were found later, on Y₂O₃ and BaTiO₃, were missed by 0.4 to 0.6 J/m², and leave those figures nearly as they are. Only 16 of the listed crystals were compared, so the rest are unchecked, as are films of Sb, Bi and compounds.", "properties": {"work of adhesion": {"bar": "missed, with an error in a change of 0.73 J/m² where at most 0.45 was allowed, and 73% of signs right where 80% were needed", "least_change_taken_as_resolved": "0.8 J/m²"}}, "failed": {"a work of adhesion's change between two substrates": "an error in a change of 0.68 J/m², against a bar of 0.45 and 0.60 for predicting no change"}}, "warnings": ["The film is perfectly ordered, and none of its elements is let gather at a face. Its contact angle is only formal."], "work_of_adhesion_J_per_m2": 0.68, "work_to_part_J_per_m2": 0.68, "work_to_part_before_sides_relax_J_per_m2": 0.93, "work_to_part_by_PET_MAD_J_per_m2": 0.53, "given_back_as_sides_relax_J_per_m2": {"film": 0.14, "ceramic": 0.1}, "contact_angle_degrees": 128, "metal_surface_energy_J_per_m2": 1.78, "ceramic_surface_energy_mean_of_both_faces_J_per_m2": 0.75, "first_layer_above_highest_ceramic_atom_angstrom": 2.38, "first_layer_to_nearest_ceramic_atom": {"N–F": {"least_angstrom": 2.96, "mean_angstrom": 3.08, "film_atoms": 8, "film_atoms_near_the_least": 8, "near_means_within_angstrom": 0.35}, "N–Sr": {"least_angstrom": 2.57, "mean_angstrom": 3.49, "film_atoms": 8, "film_atoms_near_the_least": 3, "near_means_within_angstrom": 0.35}, "Ti–F": {"least_angstrom": 2.36, "mean_angstrom": 2.81, "film_atoms": 8, "film_atoms_near_the_least": 4, "near_means_within_angstrom": 0.35}, "Ti–Sr": {"least_angstrom": 3.27, "mean_angstrom": 3.36, "film_atoms": 8, "film_atoms_near_the_least": 8, "near_means_within_angstrom": 0.35}}, "in_the_top_angstrom_of_a_cell_of_the_bare_face": "2 F and 1 Sr", "area_angstrom2": 70.5, "film_principal_strains": [0.023, -0.0355], "angle_as_laid_between_film_shortest_in_plane_bond_and_face_shortest_repeat_degrees": 43.3, "k_mesh": [5, 2, 1], "electron_barrier_with_HSE06_edges_eV": 2.1, "ceramic_HSE06_gap_on_its_mesh_eV": 9.11, "barrier_range_over_the_middle_atoms_eV": 0.22, "barrier_definition": "The bulk's HSE06 conduction edge, lined up on the electrostatic potential at the slab's middle atoms, less the slab's r²SCAN+rVV10 Fermi level. The range is the span of those atoms' line-ups. That span is between single sites of a thin, relaxed slab, and isn't the mean's error. In 173 test designs the innermost atoms alone moved the mean by at most about 0.25 eV.", "bulk_HSE06_and_r2SCAN_edges_seconds_on_16_CPUs": 8, "structure_relaxed_by_PET_MAD": {"cell_angstrom": [[0.0, 5.763, 0.0], [-12.226, 0.0, 0.0], [0.0, 0.0, 28.134]], "elements": ["F", "F", "F", "Sr", "Sr", "Sr", "F", "F", "F", "F", "F", "F", "Sr", "Sr", "Sr", "F", "F", "F", "F", "F", "F", "Sr", "Sr", "Sr", "F", "F", "F", "F", "F", "F", "Sr", "Sr", "Sr", "F", "F", "F", "F", "F", "F", "Sr", "Sr", "Sr", "F", "F", "F", "Ti", "Ti", "Ti", "Ti", "Ti", "Ti", "Ti", "Ti", "N", "N", "N", "N", "N", "N", "N", "N", "Ti", "Ti", "Ti", "Ti", "Ti", "Ti", "Ti", "Ti", "N", "N", "N", "N", "N", "N", "N", "N", "Ti", "Ti", "Ti", "Ti", "Ti", "Ti", "Ti", "Ti", "N", "N", "N", "N", "N", "N", "N", "N", "Ti", "Ti", "Ti", "Ti", "Ti", "Ti", "Ti", "Ti", "N", "N", "N", "N", "N", "N", "N", "N"], "positions_angstrom": [[-6.113, 4.409, 5.5], [-2.037, 4.409, 5.5], [-10.188, 4.409, 5.5], [-8.151, 0.003, 5.627], [-4.076, 0.003, 5.627], [-0.001, 0.003, 5.627], [-6.112, 1.361, 5.502], [-2.037, 1.361, 5.502], [-10.187, 1.361, 5.502], [-8.151, 1.444, 7.546], [-4.076, 1.444, 7.546], [-0.001, 1.444, 7.546], [-6.116, 2.885, 7.472], [-2.04, 2.885, 7.472], [-10.191, 2.885, 7.472], [-8.151, 4.322, 7.543], [-4.076, 4.322, 7.543], [-0.001, 4.322, 7.543], [-6.113, 4.322, 9.581], [-2.038, 4.322, 9.581], [-10.188, 4.322, 9.581], [-8.151, 0.0, 9.581], [-4.075, 0.0, 9.581], [0.0, 0.0, 9.581], [-6.113, 1.441, 9.581], [-2.038, 1.441, 9.581], [-10.188, 1.441, 9.581], [-8.146, 1.468, 11.623], [-4.148, 1.458, 11.655], [-12.136, 1.456, 11.658], [-6.129, 2.882, 11.61], [-2.033, 2.885, 11.634], [-10.16, 2.884, 11.602], [-8.145, 4.302, 11.629], [-4.157, 4.315, 11.659], [-12.134, 4.314, 11.659], [-6.232, 4.344, 14.021], [-2.028, 4.402, 13.558], [-10.038, 4.345, 14.024], [-8.137, 5.772, 13.531], [-4.077, 5.77, 13.55], [0.02, 5.768, 13.552], [-6.223, 1.434, 13.996], [-2.027, 1.373, 13.567], [-10.043, 1.431, 14.016], [-12.754, 4.318, 16.483], [-9.72, 4.315, 16.237], [-6.541, 4.316, 16.237], [-15.729, 4.318, 16.481], [-12.756, 7.236, 16.481], [-9.724, 7.239, 16.237], [-6.541, 7.24, 16.24], [-15.728, 7.235, 16.48], [-11.267, 5.778, 16.215], [-8.129, 5.778, 16.133], [-4.991, 5.778, 16.214], [-14.241, 5.778, 16.274], [-11.253, 2.896, 16.251], [-8.129, 2.896, 16.157], [-5.007, 2.896, 16.252], [-14.242, 2.897, 16.315], [-14.244, 5.777, 18.455], [-11.153, 5.777, 18.387], [-8.132, 5.777, 18.296], [-5.11, 5.777, 18.386], [-14.245, 2.896, 18.475], [-11.146, 2.895, 18.407], [-8.132, 2.895, 18.309], [-5.116, 2.895, 18.406], [-12.703, 4.335, 18.432], [-9.646, 4.337, 18.334], [-6.613, 4.337, 18.334], [-15.782, 4.335, 18.432], [-12.703, 7.218, 18.432], [-9.646, 7.216, 18.333], [-6.613, 7.216, 18.333], [-15.782, 7.218, 18.431], [-12.713, 4.337, 20.521], [-9.657, 4.337, 20.521], [-6.6, 4.337, 20.521], [-15.77, 4.337, 20.521], [-12.713, 7.219, 20.521], [-9.657, 7.219, 20.521], [-6.6, 7.219, 20.521], [-15.77, 7.219, 20.521], [-11.185, 5.778, 20.521], [-8.129, 5.778, 20.521], [-5.072, 5.778, 20.521], [-14.242, 5.778, 20.521], [-11.185, 2.896, 20.521], [-8.129, 2.896, 20.521], [-5.072, 2.896, 20.521], [-14.242, 2.896, 20.521], [-14.242, 5.778, 22.634], [-11.185, 5.778, 22.634], [-8.129, 5.778, 22.634], [-5.072, 5.778, 22.634], [-14.242, 2.896, 22.634], [-11.185, 2.896, 22.634], [-8.129, 2.896, 22.634], [-5.072, 2.896, 22.634], [-12.713, 4.337, 22.634], [-9.657, 4.337, 22.634], [-6.6, 4.337, 22.634], [-15.77, 4.337, 22.634], [-12.713, 7.219, 22.634], [-9.657, 7.219, 22.634], [-6.6, 7.219, 22.634], [-15.77, 7.219, 22.634]]}, "structure_relaxed_by_DFT": {"cell_angstrom": [[0.0, 5.763, 0.0], [-12.226, 0.0, 0.0], [0.0, 0.0, 28.134]], "elements": ["F", "F", "F", "Sr", "Sr", "Sr", "F", "F", "F", "F", "F", "F", "Sr", "Sr", "Sr", "F", "F", "F", "F", "F", "F", "Sr", "Sr", "Sr", "F", "F", "F", "F", "F", "F", "Sr", "Sr", "Sr", "F", "F", "F", "F", "F", "F", "Sr", "Sr", "Sr", "F", "F", "F", "Ti", "Ti", "Ti", "Ti", "Ti", "Ti", "Ti", "Ti", "N", "N", "N", "N", "N", "N", "N", "N", "Ti", "Ti", "Ti", "Ti", "Ti", "Ti", "Ti", "Ti", "N", "N", "N", "N", "N", "N", "N", "N", "Ti", "Ti", "Ti", "Ti", "Ti", "Ti", "Ti", "Ti", "N", "N", "N", "N", "N", "N", "N", "N", "Ti", "Ti", "Ti", "Ti", "Ti", "Ti", "Ti", "Ti", "N", "N", "N", "N", "N", "N", "N", "N"], "positions_angstrom": [[-6.113, 4.409, 5.5], [-2.037, 4.409, 5.5], [-10.188, 4.409, 5.5], [-8.151, 0.003, 5.627], [-4.076, 0.003, 5.627], [-0.001, 0.003, 5.627], [-6.112, 1.361, 5.502], [-2.037, 1.361, 5.502], [-10.187, 1.361, 5.502], [-8.151, 1.444, 7.546], [-4.076, 1.444, 7.546], [-0.001, 1.444, 7.546], [-6.116, 2.885, 7.472], [-2.04, 2.885, 7.472], [-10.191, 2.885, 7.472], [-8.151, 4.322, 7.543], [-4.076, 4.322, 7.543], [-0.001, 4.322, 7.543], [-6.113, 4.322, 9.581], [-2.038, 4.322, 9.581], [-10.188, 4.322, 9.581], [-8.151, 0.0, 9.581], [-4.075, 0.0, 9.581], [0.0, 0.0, 9.581], [-6.113, 1.441, 9.581], [-2.038, 1.441, 9.581], [-10.188, 1.441, 9.581], [-8.145, 1.469, 11.584], [-4.139, 1.464, 11.61], [-12.152, 1.466, 11.609], [-6.134, 2.891, 11.688], [-2.033, 2.895, 11.645], [-10.155, 2.891, 11.688], [-8.145, 4.312, 11.589], [-4.146, 4.322, 11.616], [-12.145, 4.321, 11.617], [-6.208, 4.357, 13.858], [-2.029, 4.44, 13.5], [-10.068, 4.357, 13.857], [-8.139, 5.776, 13.51], [-4.085, 5.783, 13.533], [0.035, 5.786, 13.532], [-6.212, 1.442, 13.857], [-2.029, 1.403, 13.533], [-10.068, 1.438, 13.853], [-12.751, 4.324, 16.409], [-9.714, 4.325, 16.201], [-6.542, 4.324, 16.197], [-15.73, 4.324, 16.408], [-12.753, 7.244, 16.408], [-9.714, 7.242, 16.201], [-6.544, 7.241, 16.197], [-15.729, 7.244, 16.407], [-11.255, 5.783, 16.159], [-8.129, 5.783, 16.081], [-5.001, 5.784, 16.155], [-14.241, 5.784, 16.223], [-11.245, 2.902, 16.204], [-8.129, 2.902, 16.117], [-5.011, 2.902, 16.2], [-14.24, 2.903, 16.282], [-14.241, 5.784, 18.387], [-11.156, 5.784, 18.32], [-8.127, 5.783, 18.221], [-5.098, 5.784, 18.319], [-14.241, 2.902, 18.408], [-11.149, 2.902, 18.34], [-8.127, 2.902, 18.252], [-5.105, 2.901, 18.339], [-12.7, 4.343, 18.373], [-9.643, 4.344, 18.292], [-6.612, 4.344, 18.288], [-15.781, 4.342, 18.373], [-12.7, 7.225, 18.374], [-9.643, 7.222, 18.289], [-6.612, 7.223, 18.288], [-15.781, 7.225, 18.373], [-12.711, 4.343, 20.468], [-9.654, 4.343, 20.468], [-6.598, 4.343, 20.468], [-15.767, 4.343, 20.468], [-12.711, 7.224, 20.468], [-9.654, 7.224, 20.468], [-6.598, 7.224, 20.468], [-15.767, 7.224, 20.468], [-11.183, 5.784, 20.468], [-8.126, 5.784, 20.468], [-5.07, 5.784, 20.468], [-14.239, 5.784, 20.468], [-11.183, 2.902, 20.468], [-8.126, 2.902, 20.468], [-5.07, 2.902, 20.468], [-14.239, 2.902, 20.468], [-14.239, 5.784, 22.581], [-11.183, 5.784, 22.581], [-8.126, 5.784, 22.581], [-5.07, 5.784, 22.581], [-14.239, 2.902, 22.581], [-11.183, 2.902, 22.581], [-8.126, 2.902, 22.581], [-5.07, 2.902, 22.581], [-12.711, 4.343, 22.581], [-9.654, 4.343, 22.581], [-6.598, 4.343, 22.581], [-15.767, 4.343, 22.581], [-12.711, 7.224, 22.581], [-9.654, 7.224, 22.581], [-6.598, 7.224, 22.581], [-15.767, 7.224, 22.581]]}, "notes_on_the_results": {"warnings": ["The ceramic's top, from which the height is taken, is at its highest F, and 0.21 Å above the bare face's. Of the atoms in its outer 1 Å, 4 of 6 F have risen by 0.21 to 0.23 Å and 1 of 6 F has sunk by 0.14 Å. The rest have kept their heights within 0.1 Å."]}, "run_times": ["search of a film's placings with PET-MAD (109 atoms): 93 s on 16 vCPUs (AMD EPYC).", "r²SCAN+rVV10 relaxation of a slab, 5 runs (45 to 109 atoms): 30 to 473 s each on 16 vCPUs (AMD EPYC, Intel Xeon).", "r²SCAN+rVV10 levels of a slab (109 atoms): 45 s on 16 vCPUs (AMD EPYC)."]}